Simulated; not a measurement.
{"formula": "C15H13ClN2O2", "space_group": "P-1", "property": "refractive index and optical absorption", "method": {"name": "r²SCAN+rVV10 by independent particles, moved to HSE06's gap, without excitons, local fields, phonons or spin–orbit coupling", "program": "dft", "known_error": "In our tests on three crystals of molecules or rare-gas atoms the refractive index was 6 to 9% too high, partly because their relaxed cells are denser than the measured ones."}, "notes": ["Local fields, which are strong in a molecule or a molecular ion, would lower the index most along its bonds, and can halve the birefringence, though they hardly changed a carbonate's.", "The onsets rest on HSE06's gap, which is too narrow in such crystals, and leave out excitons, which lower a real edge and so take back much of that error, or reverse it. In our two tests, that gap lay 0.3 and 0.4 eV above the measured edge of absorption.", "Coordinates of k are in the reciprocal axes of the conventional cell.", "The remaining notes are on the crystal's structure and ground state.", "In a crystal of molecules, the gap in r²SCAN+rVV10 was typically 35 to 45% narrower than by G₀W₀ in our tests."], "structure": {"cell": {"a": 4.967, "b": 10.791, "c": 12.515, "alpha": 106.13, "beta": 94.62, "gamma": 93.42}, "sites": [["C", "2i", 0.0063, 0.0921, 0.3886], ["C", "2i", 0.052, 0.0995, 0.8166], ["C", "2i", 0.0767, 0.1997, 0.9226], ["C", "2i", 0.1509, 0.0042, 0.2052], ["C", "2i", 0.1785, 0.0996, 0.3081], ["C", "2i", 0.1978, 0.0084, 0.6327], ["C", "2i", 0.2255, 0.1027, 0.7347], ["C", "2i", 0.2687, 0.6971, 0.3355], ["C", "2i", 0.3021, 0.6121, 0.2325], ["C", "2i", 0.3558, 0.4854, 0.6796], ["C", "2i", 0.387, 0.4006, 0.5762], ["C", "2i", 0.4249, 0.6909, 0.4308], ["C", "2i", 0.4728, 0.5697, 0.8884], ["C", "2i", 0.5017, 0.1143, 0.1408], ["C", "2i", 0.4917, 0.5201, 0.2231], ["H", "2i", 0.0341, 0.1656, 0.4687], ["H", "2i", 0.0954, 0.7912, 0.0276], ["H", "2i", 0.1099, 0.3871, 0.0869], ["H", "2i", 0.1224, 0.7686, 0.3409], ["H", "2i", 0.184, 0.6171, 0.1572], ["H", "2i", 0.3342, 0.1789, 0.3252], ["H", "2i", 0.2672, 0.4084, 0.5025], ["H", "2i", 0.3323, 0.0139, 0.5698], ["H", "2i", 0.3811, 0.1824, 0.753], ["H", "2i", 0.3471, 0.8825, 0.7901], ["H", "2i", 0.4017, 0.2042, 0.1589], ["H", "2i", 0.3994, 0.7568, 0.5116], ["H", "2i", 0.4035, 0.8989, 0.9364], ["O", "2i", 0.2503, 0.587, 0.9238], ["O", "2i", 0.3059, 0.0061, 0.122], ["N", "2i", 0.2918, 0.3672, 0.0553], ["N", "2i", 0.2955, 0.276, 0.9554], ["Cl", "2i", 0.1347, 0.6054, 0.6828]], "relaxed_in": "r²SCAN+rVV10", "starting_structure": "a measured one from the Crystallography Open Database"}, "values": {"refractive_index_at_long_wavelengths": 1.85, "electronic_permittivity": 3.42, "refractive_index_at_589_nm": 1.93, "refractive_index_at_589_nm_by_polarisation": {"at 31° from b": 1.71, "at 15° from a": 1.86, "at 52° from c": 2.2}, "birefringence_at_long_wavelengths": 0.37, "birefringence_at_589_nm": 0.488, "abbe_number": 11, "onset_of_direct_absorption_at_1_per_μm_eV": 3.51, "onset_above_band_gap_eV": 0.05, "onset_of_direct_absorption_at_10_per_μm_eV": 3.52, "direct_absorption_at_589_nm_per_μm": 0, "efficiency_of_an_ideal_solar_cell_0.5_μm_thick_by_direct_absorption_percent": 1.2}, "ground_state": {"method": "r²SCAN+rVV10", "program": "dft", "energy_above_hull_meV_per_atom": 284, "magnetic_order": "none"}, "notes_on_the_results": {"notes": ["Every transition is moved up by 0.79 eV, which makes the least direct gap 3.51 eV, as in HSE06. The band gap in HSE06 is 3.46 eV, and without phonons nothing is absorbed between the two.", "The transition across r²SCAN+rVV10's least direct gap, at a point near k = (0.11, −0.37, 0.15), is weak: its Kane energy 2|p|²/m is 0.78 eV, as a mean over polarisations. The first transition at that point whose mean Kane energy is 1 eV or more lies 1.59 eV higher. But absorption is strong just above that gap, so the transition across the least direct gap doesn't describe the edge.", "Some polarisation reaches 1 per μm at 3.51 eV, and at 4.31 eV all of them do, a spread of 0.80 eV. The first polarisation lies at 55° from b and the last perpendicular to the bc plane, 62° apart. In between, the strongest absorption falls back to 0.00 per μm, at 4.07 eV.", "Up to 11 eV, the mean ε₂, smoothed by 0.1 eV, has peaks of 5.3 at 3.7 eV, 0.98 at 4.4 eV and 4.3 at 6.0 eV.", "The remaining notes are on the crystal's structure and ground state.", "Its volume ends 7% smaller and its cell's b ends 6% shorter than in the measured structure from which it began. The calculation leaves out thermal and zero-point expansion."]}, "run_times": {"this_property": ["HSE06 single point with band energies (66 atoms, 20 k-points, bands at 8 k-points): 1.9 min on 32 vCPUs (Intel Xeon).", "r²SCAN+rVV10 single point with independent-particle optics (66 atoms, 30 k-points, 259 bands, k·p interpolation between the k-points): 63 s on 16 vCPUs (Intel Xeon).", "r²SCAN+rVV10 single point with independent-particle optics (66 atoms, 30 k-points, 1 k-point for the optics, 92 empty bands): 23 s on 16 vCPUs (AMD EPYC).", "Together these used 83 vCPU-minutes."]}}